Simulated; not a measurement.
{"formula": "ZnSe", "space_group": "R3m", "property": "phonon spectrum", "method": {"name": "harmonic phonons by finite displacements in r²SCAN", "program": "The DFT code for the forces and phonopy 4.13 for the dynamical matrices, with our own scripts for the force constants, their interpolation and the sums", "known_error": "In our tests of r²SCAN on insulators without moments, the highest optical frequency at Γ, without any longitudinal shift, was typically 1.3% from the measured one (91 crystals) and the entropy at 298 K 1.2% (62), with nine in ten within about 6 and 4%, but one soft polar mode was 30% too low. Those tests had phonopy's usual interpolation, and not this one, which hasn't been tested against measurement. It's least sure for the softest sound waves, which it can make too stiff or too soft, and so for the displacements, above all in layers, chains or molecules."}, "notes": ["The force constants are from frozen waves at 4 distinct wavevectors, on a superlattice that is at least 8 Å across.", "The LO–TO splitting is from Born charges and ε∞ found by perturbation theory with r²SCAN.", "The optical frequencies at Γ are without the shift of the longitudinal modes.", "On a superlattice under 10 Å across the displacements may be off by 5% or more, since it has few of the long waves on which they rest.", "The sums over the modes are given whether or not the crystal survives to each temperature, and leave out anharmonicity and thermal expansion.", "An instability between the calculated wavevectors could be missed, as could a weak one to a uniform strain.", "The Debye temperature is that of a Debye spectrum with the same mean frequency, and can lie far from the usual one, which rests on the sound waves.", "Wavevectors q are in the reciprocal axes of the conventional cell.", "The remaining notes are on the crystal's structure and ground state.", "The gap in r²SCAN is typically 20 to 30% too narrow, by our tests."], "values": {"has_imaginary_modes": false, "highest_frequency_cm-1": 249, "optical_frequencies_at_gamma_cm-1": [38, 38, 38, 38, 53, 53, 54, 54, 94, 94, 160, 161, 202, 202, 203, 203, 203, 203, 203, 205, 205, 206, 206, 220, 220, 241, 241], "highest_longitudinal_frequency_at_gamma_cm-1": 249, "frequencies_at_zone_boundary_cm-1": {"q = (0, 0, 3/2)": [21, 21, 21, 21, 48, 48, 49, 49, 49, 49, 55, 55, 132, 133, 173, 202, 202, 202, 202, 204, 204, 205, 205, 206, 206, 213, 231, 232, 247, 247], "q = (1/2, 0, 1/2)": [54, 65, 65, 65, 71, 71, 71, 73, 83, 88, 154, 164, 172, 177, 182, 198, 200, 206, 206, 206, 207, 207, 207, 209, 210, 213, 215, 217, 219, 221], "q = (0, 1/2, 1)": [58, 58, 64, 69, 70, 71, 73, 73, 83, 88, 154, 163, 173, 176, 183, 195, 205, 206, 206, 206, 207, 207, 207, 209, 209, 212, 216, 217, 219, 221]}, "dispersion_cm-1": {"(ζ, 0, 0)": {"ζ = 0": [0, 0, 0, 38, 38, 38, 38, 53, 53, 54, 54, 94, 94, 160, 161, 202, 202, 203, 203, 203, 203, 203, 205, 205, 206, 220, 220, 241, 241, 248], "ζ = 3/4*": [43, 48, 50, 52, 59, 64, 67, 77, 86, 97, 107, 113, 136, 148, 167, 197, 204, 204, 205, 205, 206, 206, 207, 209, 212, 217, 218, 224, 235, 236], "ζ = 3/2": [58, 58, 64, 69, 70, 71, 73, 73, 83, 88, 154, 163, 173, 176, 183, 195, 205, 206, 206, 206, 207, 207, 207, 209, 209, 212, 216, 217, 219, 221]}, "(ζ, ζ, 0)": {"ζ = 0": [0, 0, 0, 38, 38, 38, 38, 53, 53, 54, 54, 94, 94, 160, 161, 202, 202, 203, 203, 203, 203, 203, 205, 205, 206, 220, 220, 241, 241, 248], "ζ = 1/3*": [59, 63, 69, 75, 79, 101, 105, 109, 112, 112, 155, 158, 162, 166, 168, 191, 191, 192, 193, 194, 210, 211, 213, 214, 215, 217, 217, 219, 220, 220], "ζ = 1/2": [58, 58, 64, 69, 70, 71, 73, 73, 83, 88, 154, 163, 173, 176, 183, 195, 205, 206, 206, 206, 207, 207, 207, 209, 209, 212, 216, 217, 219, 221]}, "(0, 0, ζ)": {"ζ = 0": [0, 0, 0, 38, 38, 38, 38, 53, 53, 54, 54, 94, 94, 160, 161, 202, 202, 203, 203, 203, 203, 205, 205, 206, 206, 220, 220, 241, 241, 249], "ζ = 3/4*": [11, 11, 25, 30, 30, 44, 44, 52, 52, 54, 54, 72, 114, 148, 170, 202, 202, 202, 202, 204, 204, 205, 205, 206, 206, 215, 226, 236, 244, 248], "ζ = 3/2": [21, 21, 21, 21, 48, 48, 49, 49, 49, 49, 55, 55, 132, 133, 173, 202, 202, 202, 202, 204, 204, 205, 205, 206, 206, 213, 231, 232, 247, 247]}}, "density_of_states": {"bin_width_cm-1": 20, "percent_of_modes": [0, 1, 7, 15, 9, 3, 2, 5, 7, 5, 39, 6, 1]}, "mean_frequency_cm-1": 154, "mean_frequency_by_element_cm-1": {"Zn": 148, "Se": 160}, "debye_temperature_of_the_mean_frequency_K": 295, "widest_gap_cm-1": 0, "zero_point_energy_meV_per_atom": 28.6, "vibrational_free_energy_meV_per_atom": {"50 K": 28, "100 K": 23, "200 K": 2, "298 K": -30, "600 K": -173, "1000 K": -421}, "vibrational_entropy_J_per_K_mol_atoms": {"50 K": 4.6, "100 K": 13.2, "200 K": 26.9, "298 K": 36.1, "600 K": 53.1, "1000 K": 65.7}, "isochoric_heat_capacity_J_per_K_mol_atoms": {"50 K": 8.2, "100 K": 16.6, "200 K": 22.2, "298 K": 23.7, "600 K": 24.6, "1000 K": 24.8}, "isochoric_specific_heat_at_298_K_J_per_g_K": 0.328, "mean_on_site_force_constant_N_per_m": {"Zn": 100, "Se": 138}, "rms_displacement_along_one_axis_at_298_K_Å": {"Zn": 0.113, "Se": 0.098}, "rms_displacement_along_one_axis_at_0_K_Å": {"Zn": 0.048, "Se": 0.042}, "rms_displacement_by_axis_at_298_K_Å": {"Zn": {"c": 0.113, "perpendicular to c": 0.113}, "Se": {"c": 0.096, "perpendicular to c": 0.099}}}, "measured": ["Measured on ZnSe (F-43m): Debye temperature 271.7 K (calorimetric, extrapolated to 0 K).", "Measured on ZnSe (F-43m): Debye temperature 271 K.", "Measured on ZnSe (F-43m): Debye temperature 273 K (from elastic constants, from measured elastic constants).", "Measured on ZnSe (F-43m): heat capacity 49 J/(mol K) (300 K).", "Measured on ZnSe (F-43m): heat capacity 49 J/(mol K) (polycrystal, CVD).", "Measured on ZnSe (zinc blende, F-43m): highest zone-centre phonon 205 cm⁻¹ (powder, 300 K, Raman scattering).", "Measured on ZnSe (F-43m): standard entropy 16.8 cal/(mol K) (298 K).", "Measured on ZnSe (α, F-43m): standard entropy 68.1 J/(mol K) (298.15 K, Knudsen effusion).", "Measured on ZnSe (F-43m): zone-centre LO phonon 253 cm⁻¹ (Raman scattering).", "Measured on ZnSe (F-43m): zone-centre LO phonon 31.7 meV.", "Measured on ZnSe (zincblende, F-43m): zone-centre LO phonon 250 cm⁻¹ (298 K)."], "structure": {"cell": {"a": 4.001, "c": 49.239}, "sites": [["Zn", "3a", 0, 0, 0], ["Zn", "3a", 0, 0, 0.1334], ["Zn", "3a", 0, 0, 0.2668], ["Zn", "3a", 0, 0, 0.4001], ["Zn", "3a", 0, 0, 0.5335], ["Se", "3a", 0, 0, 0.0499], ["Se", "3a", 0, 0, 0.1833], ["Se", "3a", 0, 0, 0.3166], ["Se", "3a", 0, 0, 0.45], ["Se", "3a", 0, 0, 0.5834]], "relaxed_in": "r²SCAN", "starting_structure": "a calculated one from the Alexandria database"}, "ground_state": {"method": "r²SCAN", "program": "dft", "energy_above_hull_meV_per_atom": 0, "magnetic_order": "none"}, "notes_on_the_results": {"notes": ["For the interpolation, each force constant, apart from the dipoles' part, which is summed by Ewald's method, is shared among its pair's periodic images, with weights that fall as the seventh power of their distance, and the shares are then adjusted to meet Born and Huang's conditions of rotational invariance and zero stress. That leaves the modes at the superlattice's own wavevectors as they were calculated.", "The zone's boundary is listed only where a wave doubles the cell. The softest mode there has 54% of its kinetic energy on Se and 46% on Zn, and moves the atoms mostly perpendicular to c.", "The spectrum has no gap wider than 6 cm⁻¹.", "The dispersion's lines are in the reciprocal axes of the conventional cell, and run from Γ up to the wave that doubles the primitive cell. A point with * is interpolated, which is least sure for the lowest branches, and can make a real mode imaginary, or an imaginary one real. At ζ = 0 the longitudinal modes have their shift for that direction. On a superlattice under 10 Å across, a low mode with * can be off by half or more, as one was in our test of HfVGe."]}, "run_times": {"this_property": ["r²SCAN single point, 21 runs (10 atoms, 128 k-points): 25 to 48 s each on 4 vCPUs (Intel Xeon), summing to 16 min.", "r²SCAN single point, 50 runs (20 atoms, 64 k-points): 12 s to 1.7 min each on 16 vCPUs, summing to 36 min.", "r²SCAN DFPT permittivity and Born charges with their ground state (10 atoms, 100 k-points, further k-points of its own for the field's response): 45 s on 16 vCPUs (Intel Xeon).", "phonopy, phonon spectrum and thermal properties from given force constants (10 atoms): 4 s on 4 vCPUs (Intel Xeon).", "phonopy, phonon spectrum and thermal properties from given force constants (10 atoms): 15 s on 1 vCPU (Intel Xeon).", "phonopy, phonon density of states from given force constants (10 atoms): 6 s on 1 vCPU (Intel Xeon).", "phonopy, phonon dispersion from given force constants (10 atoms): 1 s on 1 vCPU (Intel Xeon).", "Together these used 11 vCPU-hours."]}}